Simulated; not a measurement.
{"formula": "HfGa2", "space_group": "Imma", "property": "plasma frequency and Fermi velocity", "method": {"name": "r²SCAN", "program": "The DFT code and BoltzTraP2 26.3.1", "known_error": "In our tests on 28 metals, its plasma frequencies missed the measured ones by 13% in the median and were mostly too high, most of all in the magnets Fe and FeSn, at 1.7 and 2.6 times the measured."}, "notes": ["BoltzTraP2 interpolated the bands from 6141 irreducible k-points. The sums over the Fermi surface are at 300 K, without spin–orbit coupling. The plasma frequency is Drude's, unscreened. All electrons are taken to have one mean free path λ, which isn't calculated. Correlations that make electrons heavier are left out."], "structure": {"cell": {"a": 3.973, "b": 6.499, "c": 7.908}, "sites": [["Hf", "4e", 0, 0.25, 0.0736], ["Ga", "8h", 0, 0.05, 0.6529]], "relaxed_in": "r²SCAN", "starting_structure": "a calculated one from the Alexandria database"}, "values": {"plasma_frequency_eV": 3.09, "rms_fermi_velocity_1e5_m_per_s": 5.82, "resistivity_times_mean_free_path_1e-16_ohm_m2": 32.9, "lowest_plasma_frequency_eV": 2.89, "highest_plasma_frequency_eV": 3.22, "resistivity_times_mean_free_path_along_best_axis_1e-16_ohm_m2": 28.9, "resistivity_times_mean_free_path_along_worst_axis_1e-16_ohm_m2": 37.0}, "ground_state": {"method": "r²SCAN", "program": "dft", "energy_above_hull_meV_per_atom": 6, "magnetic_order": "none"}, "notes_on_the_results": {"notes": ["The plasma frequency is 3.22 eV along c, 3.15 along b and 2.89 along a, with a root mean square of 3.09. On their own k-mesh, these sums have 0.18 states per eV and atom at the Fermi level.", "The resistivity times λ is 28.9 × 10⁻¹⁶ Ω m² along b, 33.8 along c and 37.0 along a, with a harmonic mean of 32.9.", "The remaining notes are on the crystal's structure and ground state.", "The crystal lies 6 meV per atom above another structure of this formula, a measured one (COD 1522868) in space group I4_1/amd."]}, "run_times": {"this_property": ["r²SCAN single point with band energies (6 atoms, 500 k-points, bands at 120 k-points): 19 s on 4 vCPUs (Intel Xeon).", "r²SCAN single point with band energies, 9 runs (6 atoms, 500 k-points): from 6 s (bands at 320 k-points) to 27 s (bands at 3,070 k-points) on 16 vCPUs, summing to 2.0 min.", "BoltzTraP2, band interpolation and Boltzmann transport, 4 runs (6 atoms, 4 bands): from 5 s (120 irreducible k-points) to 24 s (2,178 irreducible k-points) on 4 vCPUs (AMD EPYC), summing to 41 s.", "BoltzTraP2, band interpolation and Boltzmann transport (6 atoms, 4 bands, 6,141 irreducible k-points): 2.2 min on 32 vCPUs (Intel Xeon).", "Together these used 1.8 vCPU-hours."]}}